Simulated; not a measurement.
{"formula": "Ba2YTaO6", "space_group": "I4/m", "property": "orbital make-up of the electronic states", "method": {"name": "r²SCAN, with Löwdin's projections of the states", "program": "our DFT code", "known_error": "In our tests on 61 crystals, our DFT code and VASP agreed within 0.05 eV on a centre and 1 point on a share nine times in ten, but another choice of orbitals often changes a share by 10 to 60% of itself, and typically moves a centre by 0.1 eV, or by 0.3 for an early metal's d and 0.7 for a metal's p."}, "notes": ["Our DFT code projects the states on free atoms' orbitals, made orthogonal by Löwdin's method, and our own script averages over energy, so counts and shares are approximate.", "A shell's centre is the mean energy of the middle 80% of its filled states, over all its element's atoms, and its marks are the means around their 10% and 90% points. Its count includes its share of the bonds, so a formally empty shell has one too.", "What a shell has below the lowest energy that is counted, as in the 2s bands of N, O and F, is left out, so its count can be short.", "Energies are from the valence-band top, and states are counted down to −12 eV, or −17 for Ba 5p. A shell may have gaps between its marks, so its centre is a mean and needn't be a level. Weight in a distant band can pull a mark far out, and the centre too.", "The shares of the highest filled and the lowest empty state are means over any states that are degenerate with them. Those within 0.3 eV can differ, since a flatter band nearby can outweigh that state.", "The rest of the states lies in shells that aren't named, such as most elements' outer s, or in no orbital, as between the atoms. Most metals' empty p shells aren't projected on, so their neighbours' counts and shares take in part of that weight.", "The empty d shell of Ba is projected on for the shares, and not for the counts.", "The d shells of Ba and Y are wide enough to take in part of the neighbours' states, so their weight in the filled states can be too high.", "These states are calculated without spin–orbit coupling, which would split Ba 5p and Ta 5d.", "The remaining notes are on the crystal's structure and ground state.", "In a wide-gap oxide of Ti, V, Nb, Ta, Mo or W, the gap in r²SCAN is typically 0 to 15% below the measured edge of absorption, by our tests."], "values": {"filled_shells": {"Ba 5p": {"electrons_per_atom": 5.9, "centre_eV": -10.62, "lower_mark_eV": -10.8, "upper_mark_eV": -9.9}, "Y 4d": {"electrons_per_atom": 1.3, "centre_eV": -2.32, "lower_mark_eV": -5.6, "upper_mark_eV": -0.9}, "Ta 5d": {"electrons_per_atom": 2.4, "centre_eV": -3.1, "lower_mark_eV": -3.9, "upper_mark_eV": -2.6}, "O 2p": {"electrons_per_atom": 5.1, "centre_eV": -1.63, "lower_mark_eV": -3.4, "upper_mark_eV": -0.4}}, "shares_within_0.3_eV_of_the_valence_band_top_percent": {"O 2p": 96, "Ba 5d": 2, "the rest": 2}, "shares_within_0.3_eV_of_the_conduction_band_bottom_percent": {"Ta 5d": 54, "Y 4d": 28, "Ba 5d": 10, "O 2p": 6, "the rest": 2}, "shares_of_the_highest_filled_state_percent": {"O 2p": 96, "Ba 5d": 2, "the rest": 1}, "shares_of_the_lowest_empty_state_percent": {"Ta 5d": 48, "Y 4d": 32, "Ba 5d": 13, "O 2p": 6, "the rest": 1}}, "structure": {"cell": {"a": 5.965, "c": 8.481}, "sites": [["Ba", "4d", 0, 0.5, 0.25], ["Y", "2a", 0, 0, 0], ["Ta", "2b", 0, 0, 0.5], ["O", "4e", 0, 0, 0.2645], ["O", "8h", 0.2392, 0.2902, 0]], "relaxed_in": "r²SCAN", "starting_structure": "a calculated one from the Materials Project"}, "ground_state": {"method": "r²SCAN", "program": "our DFT code", "energy_above_hull_meV_per_atom": 0, "magnetic_order": "none"}, "notes_on_the_results": {"notes": ["The highest energy at which Ba 5p holds most of the states is −10.43 eV, and the next band begins 6.50 eV above that."]}, "run_times": {"this_property": ["Our DFT code, r²SCAN single point with density of states, 2 runs (10 atoms, 6×6×6 k-mesh, 13×13×13 k-mesh for the density of states): 17 to 20 s each on 16 vCPUs (AMD EPYC).", "Of these, the runs added for the analysis of the shells (methods run: r²SCAN) used 4.5 vCPU-minutes.", "Of these, the runs added for the analysis of the band edges (methods run: r²SCAN) used 5.3 vCPU-minutes.", "A calculation may also rest on runs that weren't added for it."]}}